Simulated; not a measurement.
{"formula": "VMn6Al5", "space_group": "Immm", "property": "relaxed structure and formation energy", "method": {"name": "r²SCAN", "program": "dft", "known_error": "On magnetic metals in our tests, it missed measured formation enthalpies by 0.08 eV per atom and volumes by 2% on average. Its competing phases and elements may have used any of our builds. Put on one zero, their energies agreed within 0.13 meV per atom in nine of ten, but about one magnetic run in fifty ended in another state."}, "notes": ["A learned potential took the relaxation's first steps, and DFT finished it. No distortion of lower symmetry was looked for, except any that an order of spins or orbitals brings, so the crystal may be unstable against one.", "The hull is built from a list of measured and predicted phases of these elements, in the same method. Most of those were relaxed by a learned potential and then loosely by DFT, which in a few left the potential's cell as it was.", "In our tests the cohesive energies of 22 transition metals missed by 0.4 eV per atom on average, and a compound carries its elements' errors in proportion.", "The states at the Fermi level are averaged over about 0.1 eV.", "A label such as Mn1 counts that element's sites, in the structure's order.", "The formation energy is relative to bcc V, antiferromagnetic δ-Mn (lower in r²SCAN than its usual form) and fcc Al.", "Our list of phases has no other structure of this formula, so none was compared.", "r²SCAN can give a metal moments that are too large, or that the real one lacks, and can choose the wrong order.", "r²SCAN's large moments on Mn made several metals' volumes over 5% too large in our tests."], "structure": {"cell": {"a": 4.292, "b": 6.058, "c": 12.889}, "sites": [["V", "2a", 0, 0, 0], ["Mn", "4h", 0, 0.2524, 0.5], ["Mn", "8l", 0, 0.2492, 0.1669], ["Al", "2d", 0.5, 0, 0.5], ["Al", "4i", 0, 0, 0.3337], ["Al", "4j", 0.5, 0, 0.1647]], "relaxed_in": "r²SCAN", "before_relaxation": {"source": "a calculated one from the Alexandria database", "space_group": "Immm", "cell": {"a": 4.147, "b": 5.879, "c": 12.404}, "sites": [["V", "2a", 0, 0, 0], ["Mn", "4h", 0, 0.2519, 0.5], ["Mn", "8l", 0, 0.2484, 0.1664], ["Al", "2d", 0.5, 0, 0.5], ["Al", "4i", 0, 0, 0.3343], ["Al", "4j", 0.5, 0, 0.1655]]}}, "values": {"formation_energy_eV_per_atom": -0.294, "energy_above_hull_meV_per_atom": 42, "cohesive_energy_eV_per_atom": 3.79, "band_gap_eV": 0.0, "states_at_fermi_level_per_eV_per_atom": 0.55, "unenhanced_sommerfeld_coefficient_mJ_per_K2_per_mol_of_atoms": 1.3, "density_g_per_cm3": 5.11, "volume_Å3_per_atom": 13.96, "magnetic_order": "ferrimagnetic", "kind_of_order_is_decided_in_this_method": true, "net_moment_μB_per_formula_unit": 17.54, "dimensions_of_bonding": 3, "is_polar": false, "nearest_neighbours_Å": {"Mn–Al": 2.6, "V–Mn": 2.62}, "neighbours": {"V": "8 Mn (4 at 2.62 and 4 at 2.63 Å) and 6 Al (4 at 3.02 and 2 at 3.03 Å)", "Mn1": "6 Al (2 at 2.60, 2 at 2.63 and 2 at 2.64 Å), 2 V at 2.62 Å and 6 Mn (1 at 3.00, 4 at 3.04 and 1 at 3.06 Å)", "Mn2": "7 Al (2 at 2.62, 4 at 2.63 and 1 at 2.65 Å), 1 V at 2.63 Å and 6 Mn (1 at 3.02, 2 at 3.03 and 3 at 3.04 Å)", "Al1": "8 Mn (4 at 2.63 and 4 at 2.64 Å), 2 V at 3.03 Å and 4 Al at 3.03 Å", "Al2": "8 Mn at 2.63 Å and 6 Al (4 at 3.03 and 2 at 3.06 Å)", "Al3": "8 Mn (2 at 2.60, 4 at 2.62 and 2 at 2.65 Å), 2 V at 3.02 Å and 4 Al (2 at 3.03 and 2 at 3.06 Å)"}, "lowest_mixture_of_other_formulas": [{"formula": "MnAl", "space_group": "P4/mmm", "share_of_atoms": 0.667, "formation_energy_eV_per_atom": -0.324, "structure_is_from": "the Materials Project"}, {"formula": "Mn2VAl", "space_group": "Fm-3m", "share_of_atoms": 0.333, "formation_energy_eV_per_atom": -0.359, "structure_is_from": "the Materials Project"}], "energy_above_that_mixture_meV_per_atom": 42}, "run_times": {"relaxation_and_ground_state": ["The learned potential PET-OMat, first guess at the structure, which DFT may not use (12 atoms): 9 s on 4 vCPUs (Intel Xeon).", "r²SCAN single point (12 atoms, 64 k-points, spin-polarised): 28 s on 4 vCPUs (AMD EPYC).", "r²SCAN relaxation, 4 runs (12 atoms, spin-polarised): from 18 s (243 k-points, 7 steps) to 32 s (540 k-points, 8 steps) on 16 vCPUs (AMD EPYC), summing to 99 s.", "r²SCAN single point, 11 runs (12 atoms, 243 k-points, spin-polarised, light settings): 17 s to 1.8 min each on 4 vCPUs (AMD EPYC), summing to 6.8 min.", "r²SCAN single point, 24 runs (spin-polarised): from 10 s (12 atoms, 320 k-points, light settings) to 33 s (24 atoms, 216 k-points, light settings) on 16 vCPUs (AMD EPYC), summing to 6.7 min.", "r²SCAN single point with band energies (12 atoms, 540 k-points, bands at 220 k-points, spin-polarised): 30 s on 16 vCPUs (AMD EPYC).", "Together these used 2.8 vCPU-hours."]}}